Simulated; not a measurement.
{"material": "amorphous B₃₆Ge₃₄Si₃₀ oxide", "family": "silicate glasses and oxynitrides", "design": {"base": "Si", "second": "B", "second_percent": 36, "third": "Ge", "third_percent": 34, "fourth": null, "fourth_percent": 0, "nitrogen": 0}, "nominal_atomic_percent": {"B": 12.77, "Ge": 12.06, "O": 64.54, "Si": 10.64}, "method": "One cell of this glass, which learned potentials quenched from the melt and DFT then relaxed. One cell's values scatter about the glass's. Springs kept the hot anions from pairing. So fast a quench leaves more disorder than a real glass has, and the composition may really crystallise or unmix. VASP then calculated the cells in r²SCAN+rVV10 at one k-point, without spin. A learned potential proposes how the ions follow a strain or a field, and directions in which it slides are pinned. That can leave one cell's modulus a fifth too high. The moduli are Voigt's averages, an upper bound. Neighbours are counted within 1.32 times the cation's usual distance to its three nearest anions, and their means are over the cations. The mean bond length averages each kind of bond's median. The formation energy is from the elements' crystals and molecules, with no correction. The electrons' responses are plain r²SCAN's. The spectrum is of independent electrons on a finer mesh, with the empty bands raised by HSE06's shift. Tauc's line is fitted where α is 30,000 to 200,000 per cm, and no gap is given where it ends well below the cells' lowest transitions. The index is at 633 nm, from ε∞ in a finite field, with that spectrum's dispersion.", "check_against_measurements": {"summary": "Against measurements on dense films and bulk glasses of oxides and oxynitrides, this method's mean error, and its root-mean-square error in a change, were: density 1% low and 5% (45 cases); Young's modulus 18% low and 21% (29 cases); index 1% high and 3% (34 cases); dielectric constant κ 3% low and 37% (76 cases); Tauc gap 13% low and 23% (31 cases, and 1 with no value). Over amorphous materials of all sorts, they were 1% high and 2% for 50 bond lengths, and 1% high and 13% for 53 coordination numbers. No formation energy or thermal conductivity was compared.", "properties": {"density": {"bar": "met", "least_change_taken_as_resolved": "12%"}, "Young's modulus": {"bar": "missed, with an error in a change of 21% (23% among films), against a bar of 11% and 64% for predicting no change", "least_change_taken_as_resolved": "26%"}, "refractive index": {"bar": "missed, with an error in a change of 4.1% among films, against a bar of 3.5% and 19% for predicting no change", "least_change_taken_as_resolved": "7%"}, "dielectric constant κ": {"bar": "missed, with an error in a change of 37% (45% among films), against a bar of 15% and 90% for predicting no change", "least_change_taken_as_resolved": "57%"}, "Tauc gap": {"bar": "missed, with an error in a change of 23%, against a bar of 9% and 39% for predicting no change", "least_change_taken_as_resolved": "26%"}, "mean bond length": {"bar": "missed, with an error in a change of 2.7% among films, against a bar of 2% and 22% for predicting no change", "least_change_taken_as_resolved": "4%"}, "mean coordination number": {"bar": "missed, with an error in a change of 13% (15% among films), against a bar of 10% and 69% for predicting no change", "least_change_taken_as_resolved": "17%"}}}, "atoms_in_the_cell": {"B": 12, "Ge": 12, "O": 62, "Si": 10}, "density_g_per_cm3": 2.677, "youngs_modulus_gpa": 43.166, "mean_coordination": 3.647, "mean_bond_length_angstrom": 1.597, "formation_energy_ev_per_atom": -2.359, "static_dielectric_constant": 4.29, "refractive_index": 1.517, "tauc_gap_ev": 5.576, "bulk_modulus_gpa": 32.35, "shear_modulus_gpa": 16.893, "electronic_dielectric_constant": 2.271, "hse06_gap_between_levels_at_gamma_ev": 6.083, "failures": [], "structure_from_the_learned_potential": {"cubic_cell_side_angstrom": 11.208, "positions_angstrom": {"B": [[1.24, 10.263, 0.452], [9.943, 7.907, 6.192], [4.658, 3.818, 1.528], [9.347, 8.023, 3.065], [10.294, 4.512, 4.787], [8.829, 4.871, 10.963], [9.081, 2.737, 3.634], [6.097, 0.747, 1.35], [0.249, 9.211, 3.807], [8.843, 5.511, 6.465], [6.657, 1.924, 3.607], [4.081, 6.562, 10.649]], "Ge": [[3.817, 11.204, 10.923], [4.856, 1.433, 5.883], [7.884, 4.06, 8.491], [0.871, 0.782, 7.143], [2.874, 7.972, 4.405], [10.924, 7.928, 1.003], [3.516, 2.177, 8.59], [8.781, 0.542, 0.23], [10.39, 9.642, 9.917], [10.023, 2.095, 8.957], [0.332, 5.075, 0.453], [1.304, 4.439, 8.755]], "O": [[4.054, 1.524, 10.112], [3.318, 6.508, 0.578], [0.616, 6.512, 1.409], [6.394, 3.85, 9.345], [8.584, 2.527, 8.054], [5.491, 3.443, 0.53], [9.313, 7.928, 1.719], [1.097, 3.625, 1.039], [2.921, 3.792, 8.923], [8.194, 8.065, 3.782], [9.809, 3.904, 3.673], [5.233, 5.854, 10.545], [4.859, 5.054, 2.118], [0.277, 5.165, 4.792], [2.323, 1.007, 8.078], [7.16, 1.046, 0.527], [4.759, 8.708, 7.603], [8.869, 10.413, 10.3], [2.478, 3.982, 5.562], [7.759, 2.695, 3.297], [3.592, 3.014, 1.821], [3.338, 1.526, 5.029], [9.827, 4.89, 0.662], [7.561, 5.047, 0.213], [2.385, 5.127, 2.732], [10.679, 9.303, 8.283], [9.651, 1.861, 10.663], [0.802, 9.285, 1.32], [0.814, 1.953, 5.858], [3.692, 7.324, 9.605], [8.273, 10.64, 4.117], [10.614, 8.118, 3.643], [9.469, 0.026, 1.748], [2.467, 6.626, 5.426], [0.52, 10.607, 10.544], [7.754, 5.266, 7.261], [5.087, 11.154, 0.901], [0.098, 7.882, 6.393], [9.293, 9.091, 5.941], [0.932, 5.488, 10.079], [0.224, 3.083, 8.753], [3.729, 7.385, 3.006], [3.838, 9.932, 9.735], [1.034, 10.396, 6.479], [2.12, 8.643, 8.07], [6.016, 1.175, 2.66], [10.477, 8.011, 10.536], [10.943, 10.479, 3.764], [9.776, 1.586, 3.861], [6.62, 9.081, 5.656], [9.181, 6.79, 6.215], [4.028, 9.029, 5.118], [1.128, 5.392, 7.326], [9.104, 4.666, 9.634], [9.494, 4.455, 5.912], [10.605, 0.698, 8.091], [6.174, 2.012, 4.891], [5.126, 11.034, 6.446], [1.568, 9.038, 4.032], [4.755, 2.376, 7.358], [1.557, 2.667, 3.46], [2.402, 10.926, 0.715]], "Si": [[2.135, 3.584, 2.282], [1.575, 5.33, 5.768], [9.592, 0.065, 3.373], [5.133, 9.441, 6.202], [0.746, 9.049, 7.332], [2.065, 2.518, 4.988], [6.158, 4.568, 10.782], [3.603, 8.679, 8.747], [3.57, 6.063, 2.126], [8.035, 9.227, 4.922]]}}, "structure_relaxed_by_dft": {"cubic_cell_side_angstrom": 11.216, "positions_angstrom": {"B": [[1.243, 10.28, 0.465], [9.954, 7.912, 6.194], [4.644, 3.8, 1.527], [9.354, 8.036, 3.076], [10.299, 4.528, 4.777], [8.838, 4.858, 10.97], [9.076, 2.76, 3.624], [6.104, 0.76, 1.356], [0.258, 9.236, 3.821], [8.863, 5.511, 6.478], [6.65, 1.946, 3.608], [4.083, 6.548, 10.65]], "Ge": [[3.814, 0.007, 10.931], [4.85, 1.445, 5.876], [7.888, 4.036, 8.502], [0.876, 0.778, 7.156], [2.877, 7.98, 4.399], [10.937, 7.939, 1.015], [3.521, 2.187, 8.59], [8.806, 0.548, 0.245], [10.407, 9.644, 9.924], [10.041, 2.098, 8.971], [0.335, 5.09, 0.451], [1.303, 4.447, 8.753]], "O": [[4.05, 1.538, 10.12], [3.311, 6.485, 0.569], [0.633, 6.522, 1.416], [6.392, 3.823, 9.346], [8.593, 2.505, 8.056], [5.49, 3.424, 0.537], [9.323, 7.934, 1.728], [1.085, 3.62, 1.02], [2.927, 3.808, 8.918], [8.204, 8.08, 3.799], [9.809, 3.928, 3.658], [5.229, 5.826, 10.546], [4.839, 5.036, 2.125], [0.272, 5.188, 4.787], [2.345, 1.001, 8.07], [7.187, 1.053, 0.554], [4.759, 8.732, 7.615], [8.889, 10.425, 10.318], [2.459, 3.981, 5.558], [7.751, 2.717, 3.296], [3.571, 2.998, 1.807], [3.333, 1.536, 5.022], [9.835, 4.922, 0.664], [7.563, 5.02, 0.198], [2.368, 5.109, 2.726], [10.69, 9.294, 8.288], [9.668, 1.873, 10.682], [0.799, 9.305, 1.34], [0.805, 1.947, 5.866], [3.704, 7.328, 9.612], [8.289, 10.655, 4.121], [10.63, 8.146, 3.643], [9.503, 0.022, 1.757], [2.473, 6.631, 5.421], [0.532, 10.613, 10.55], [7.782, 5.271, 7.296], [5.102, 11.176, 0.882], [0.107, 7.89, 6.386], [9.301, 9.097, 5.947], [0.934, 5.497, 10.08], [0.251, 3.067, 8.743], [3.705, 7.381, 2.99], [3.826, 9.937, 9.756], [1.044, 10.398, 6.487], [2.122, 8.639, 8.082], [5.998, 1.195, 2.665], [10.495, 8.01, 10.55], [10.957, 10.503, 3.789], [9.767, 1.607, 3.863], [6.63, 9.108, 5.678], [9.203, 6.789, 6.223], [4.051, 9.013, 5.113], [1.118, 5.399, 7.321], [9.126, 4.615, 9.644], [9.502, 4.453, 5.907], [10.625, 0.687, 8.118], [6.175, 2.034, 4.898], [5.103, 11.049, 6.435], [1.58, 9.061, 4.05], [4.761, 2.387, 7.356], [1.534, 2.657, 3.456], [2.407, 10.947, 0.728]], "Si": [[2.114, 3.565, 2.271], [1.571, 5.341, 5.761], [9.611, 0.08, 3.384], [5.133, 9.455, 6.21], [0.753, 9.049, 7.336], [2.048, 2.514, 4.984], [6.154, 4.544, 10.785], [3.604, 8.685, 8.761], [3.552, 6.05, 2.12], [8.039, 9.25, 4.933]]}}, "run_times": ["melt and quench on the learned potential PET-MAD-S 1.6 (with VASP's single points, to correct its pressure), 6 runs (96 to 104 atoms): 3,520 to 12,433 s each on 4 vCPUs (Intel Xeon).", "r²SCAN+rVV10 relaxation in VASP, 6 runs (96 to 104 atoms): 685 to 949 s each on 16 vCPUs (AMD EPYC).", "r²SCAN response to a field in VASP, 4 runs (96 to 101 atoms): 1,964 to 2,367 s each on 16 vCPUs (AMD EPYC).", "r²SCAN response to a field in VASP (again, by damped steps, as the Born charges had missed their sum rule), 2 runs (99 to 101 atoms): 1,619 to 2,868 s each on 16 vCPUs (AMD EPYC, Intel Xeon).", "r²SCAN+rVV10 force constants in VASP, 4 runs (96 to 101 atoms): 985 to 2,125 s each on 16 vCPUs (AMD EPYC, Intel Xeon).", "r²SCAN+rVV10 elastic constants in VASP, 6 runs (96 to 104 atoms): 1,747 to 3,915 s each on 16 vCPUs (AMD EPYC).", "HSE06 levels in VASP, 4 runs (96 to 101 atoms): 226 to 349 s each on 16 vCPUs (AMD EPYC).", "r²SCAN optical spectrum in VASP, 4 runs (96 to 101 atoms): 494 to 991 s each on 16 vCPUs (AMD EPYC)."]}